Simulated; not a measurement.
{"formula": "FeCuZn2", "space_group": "P4/mmm", "property": "magnetic ground state among collinear orders", "method": {"name": "r²SCAN", "program": "dft", "known_error": "On metals of V to Ni other than oxides and halides in our tests, it told rightly whether a magnet has a net moment or is an antiferromagnet in 82 of 96, made strong magnets' net moments 14% too large on average, and gave moments to 13 of 22 that have no magnetic order. Its competing phases and elements may have used any of our builds. Put on one zero, their energies agreed within 0.13 meV per atom in nine of ten, but about one magnetic run in fifty ended in another state."}, "notes": ["The moments are spins alone, and a site's is that within a sphere whose radius is about 0.4 of its atom's shortest bond.", "r²SCAN puts the magnetic metals Cr, Fe and Co too low in energy beside many of their compounds, so one that has been made can seem unstable, most of all where that element is among its competing phases.", "Plain r²SCAN's moments in the antiferromagnetic metals that we tested were about right where the measured ones are large, but 1 to 2 μB too high where those are about 2 μB or less. Plain r²SCAN also gives moments, small or large, to many metals that have no magnetic order."], "caution": "Some of these results are doubtful; see the notes after them.", "structure": {"cell": {"a": 2.599, "c": 7.411}, "sites": [["Fe", "1a", 0, 0, 0], ["Cu", "1b", 0, 0, 0.5], ["Zn", "2h", 0.5, 0.5, 0.2537]], "relaxed_in": "r²SCAN", "starting_structure": "a calculated one from the Alexandria database"}, "values": {"magnetic_order": "antiferromagnetic", "kind_of_order_is_decided_in_this_method": true, "net_moment_μB_per_formula_unit": 0.0, "site_moments_μB": {"Fe": [2.78, -2.78], "Zn": [0.05, -0.05]}, "list_of_orders": [{"order": "spins opposed in none of the Fe–Fe pairs at 2.63 Å and half at 7.25 Å", "energy_meV_per_magnetic_atom": -4.2}, {"order": "the ground state's order (spins opposed in none of the Fe–Fe pairs at 2.63 Å and all at 7.25 Å)", "energy_meV_per_magnetic_atom": -2.0}, {"order": "parallel spins", "energy_meV_per_magnetic_atom": 0}, {"order": "spins opposed in 1/4 of the Fe–Fe pairs at 2.63 Å and none at 7.25 Å", "energy_meV_per_magnetic_atom": 110}, {"order": "spins opposed in all of the Fe–Fe pairs at 2.63 Å and none at 7.25 Å", "energy_meV_per_magnetic_atom": 358}]}, "ground_state": {"method": "r²SCAN", "program": "dft", "energy_above_hull_meV_per_atom": 38}, "notes_on_the_results": {"notes": ["By their coarse meshes of k-points, the list's energies can be several meV off.", "Spins are parallel out to 7.35 Å, and opposed in all of the Fe–Fe pairs at 7.41 Å and in none at 7.80 Å. The spins form alternating (001) layers, 7.4 Å apart.", "This is the lowest state found from 11 collinear starts. The list's distances and energies, per Fe, are from rougher runs with fewer k-points, on the structure relaxed from parallel spins. With the two compared states relaxed and with the full k-points, this state lies 4.6 meV per Fe below parallel spins. The order that is lowest in the list ends 2.8 meV per Fe above this one. The list leaves out further states, from +173 up."]}}